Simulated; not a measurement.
{"formula": "HfRh8Sb2", "space_group": "Immm", "property": "plasma frequency and Fermi velocity", "method": {"name": "r²SCAN", "program": "The DFT code and BoltzTraP2 26.3.1", "known_error": "In our tests on 28 metals, its plasma frequencies missed the measured ones by 13% in the median and were mostly too high, most of all in the magnets Fe and FeSn, at 1.7 and 2.6 times the measured."}, "notes": ["BoltzTraP2 interpolated the bands from 560 irreducible k-points. The sums over the Fermi surface are at 300 K, without spin–orbit coupling. The plasma frequency is Drude's, unscreened. All electrons are taken to have one mean free path λ, which isn't calculated. Correlations that make electrons heavier are left out."], "structure": {"cell": {"a": 4.018, "b": 7.172, "c": 12.204}, "sites": [["Hf", "2a", 0, 0, 0], ["Rh", "4h", 0, 0.2267, 0.5], ["Rh", "4j", 0.5, 0, 0.1521], ["Rh", "8l", 0, 0.2591, 0.1683], ["Sb", "4i", 0, 0, 0.3281]], "relaxed_in": "r²SCAN", "starting_structure": "a calculated one from the Alexandria database"}, "values": {"plasma_frequency_eV": 2.58, "rms_fermi_velocity_1e5_m_per_s": 2.45, "resistivity_times_mean_free_path_1e-16_ohm_m2": 20.9, "lowest_plasma_frequency_eV": 2.32, "highest_plasma_frequency_eV": 2.86, "resistivity_times_mean_free_path_along_best_axis_1e-16_ohm_m2": 18.0, "resistivity_times_mean_free_path_along_worst_axis_1e-16_ohm_m2": 26.2}, "ground_state": {"method": "r²SCAN", "program": "dft", "energy_above_hull_meV_per_atom": 55, "magnetic_order": "none"}, "notes_on_the_results": {"notes": ["The plasma frequency is 2.86 eV along b, 2.54 along a and 2.32 along c, with a root mean square of 2.58. On their own k-mesh, these sums have 0.68 states per eV and atom at the Fermi level.", "The resistivity times λ is 18.0 × 10⁻¹⁶ Ω m² along b, 20.0 along a and 26.2 along c, with a harmonic mean of 20.9."]}, "run_times": {"this_property": ["r²SCAN single point with band energies, 5 runs (11 atoms, 240 k-points): from 10 s (bands at 192 k-points) to 36 s (bands at 320 k-points) on 16 vCPUs, summing to 2.1 min.", "BoltzTraP2, band interpolation and Boltzmann transport, 3 runs (11 atoms, 8 bands): from 4 s (93 irreducible k-points) to 6 s (560 irreducible k-points) on 4 vCPUs (AMD EPYC), summing to 15 s.", "Together these used 35 vCPU-minutes."]}}